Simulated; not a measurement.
{"series": "Ions by the loss of F from SiFClX2, in the gas", "what_changes": "the ligand X", "about": "These values are gathered from the members' own records, and the series may have further members that aren't given here. A pair of members is compared in the methods that have both. The methods disagree on it if two put it in opposite orders, each by more than any stated margin, and it's otherwise too close to tell if one is within that margin. Signs are counted likewise. A percentage is null where the mean size is within the margin. Agreement between methods doesn't show that they're right.", "quantities": [{"quantity": "the threshold at 0 K of dissociative attachment, with the electron on what is lost, in eV", "methods_and_checks": ["A threshold is the least energy that an electron has to bring for the parts at rest, with no barrier or resonance calculated, and a negative one means that the step gives out energy. Single points in PySCF, in a triple-zeta basis with diffuse functions (quadruple zeta for CCSD(T)), on ωB97X-D3(BJ) structures, with a shared spin–orbit shift and, unless the value is vertical, zero-point energy. A member may never have been made. Each ion has the lowest form that any start reached. Other isomers weren't searched for, and may lie lower. Thresholds of attachment aren't checked against measurements."], "members": [{"member": "e⁻ + SiH2FCl → SiH2Cl + F⁻ (X = H)", "ωB97M-V": 3.27, "PBE0-D3(BJ)": 3.1, "r²SCAN-D4": 3.13, "B2GP-PLYP-D3(BJ)": 3.19, "CCSD(T)": 3.28}, {"member": "e⁻ + SiFClBr2 → SiClBr2 + F⁻ (X = Br)", "ωB97M-V": 3.16, "PBE0-D3(BJ)": 2.96, "r²SCAN-D4": 3.0, "B2GP-PLYP-D3(BJ)": 3.03, "CCSD(T)": 3.18}, {"member": "e⁻ + SiFClI2 → SiClI2 + F⁻ (X = I)", "ωB97M-V": 2.99, "PBE0-D3(BJ)": 2.8, "r²SCAN-D4": 2.84, "B2GP-PLYP-D3(BJ)": 2.85, "CCSD(T)": 2.99}], "agreement": {"margin": 0.05, "all methods": {"on_each_member's_sign": {"agree": 3, "disagree": 0}, "on_each_pair's_order": {"agree": 3, "disagree": 0}}, "PBE0-D3(BJ) against ωB97M-V": {"on_each_member's_sign": {"agree": 3, "disagree": 0}, "on_each_pair's_order": {"agree": 3, "disagree": 0}, "mean_difference": -0.187, "mean_absolute_difference_as_percent_of_the_mean_size": 5.9, "mean_absolute_difference_in_changes_between_members_as_percent_of_their_mean_size": 10.7}, "r²SCAN-D4 against ωB97M-V": {"on_each_member's_sign": {"agree": 3, "disagree": 0}, "on_each_pair's_order": {"agree": 3, "disagree": 0}, "mean_difference": -0.15, "mean_absolute_difference_as_percent_of_the_mean_size": 4.8, "mean_absolute_difference_in_changes_between_members_as_percent_of_their_mean_size": 7.1}, "B2GP-PLYP-D3(BJ) against ωB97M-V": {"on_each_member's_sign": {"agree": 3, "disagree": 0}, "on_each_pair's_order": {"agree": 3, "disagree": 0}, "mean_difference": -0.117, "mean_absolute_difference_as_percent_of_the_mean_size": 3.7, "mean_absolute_difference_in_changes_between_members_as_percent_of_their_mean_size": 21.4}, "CCSD(T) against ωB97M-V": {"on_each_member's_sign": {"agree": 3, "disagree": 0}, "on_each_pair's_order": {"agree": 3, "disagree": 0}, "mean_difference": 0.01, "mean_absolute_difference_as_percent_of_the_mean_size": 0.3, "mean_absolute_difference_in_changes_between_members_as_percent_of_their_mean_size": 7.1}}}, {"quantity": "the threshold at 0 K of dissociative ionisation, in eV", "methods_and_checks": ["A threshold is the least energy that an electron has to bring for the parts at rest, with no barrier or resonance calculated, and a negative one means that the step gives out energy. Single points in PySCF, in a triple-zeta basis with diffuse functions (quadruple zeta for CCSD(T)), on ωB97X-D3(BJ) structures, with a shared spin–orbit shift and, unless the value is vertical, zero-point energy. A member may never have been made. Each ion has the lowest form that any start reached. Other isomers weren't searched for, and may lie lower. The check that follows covers only the members that are marked as within it. On 16 measured thresholds of dissociative ionisation (of halomethanes, three hydrides and three carbonyls), ωB97M-V is off by a mean of 0.25 eV (2.1%), which passes the limit of 3% that was set beforehand, as do its trends."], "members": [{"member": "e⁻ + SiH2FCl → SiH2Cl⁺ + F + 2 e⁻ (X = H)", "ωB97M-V": 14.36, "PBE0-D3(BJ)": 14.3, "r²SCAN-D4": 14.46, "B2GP-PLYP-D3(BJ)": 14.36, "CCSD(T)": 14.48}, {"member": "e⁻ + SiFClBr2 → SiClBr2⁺ + F + 2 e⁻ (X = Br)", "ωB97M-V": 14.1, "PBE0-D3(BJ)": 13.95, "r²SCAN-D4": 14.08, "B2GP-PLYP-D3(BJ)": 14.03, "CCSD(T)": 14.18}, {"member": "e⁻ + SiFClI2 → SiClI2⁺ + F + 2 e⁻ (X = I)", "ωB97M-V": 13.69, "PBE0-D3(BJ)": 13.49, "r²SCAN-D4": 13.61, "B2GP-PLYP-D3(BJ)": 13.55, "CCSD(T)": 13.7}], "agreement": {"margin": 0.05, "all methods": {"on_each_member's_sign": {"agree": 3, "disagree": 0}, "on_each_pair's_order": {"agree": 3, "disagree": 0}}, "PBE0-D3(BJ) against ωB97M-V": {"on_each_member's_sign": {"agree": 3, "disagree": 0}, "on_each_pair's_order": {"agree": 3, "disagree": 0}, "mean_difference": -0.137, "mean_absolute_difference_as_percent_of_the_mean_size": 1.0, "mean_absolute_difference_in_changes_between_members_as_percent_of_their_mean_size": 20.9}, "r²SCAN-D4 against ωB97M-V": {"on_each_member's_sign": {"agree": 3, "disagree": 0}, "on_each_pair's_order": {"agree": 3, "disagree": 0}, "mean_difference": 0.0, "mean_absolute_difference_as_percent_of_the_mean_size": 0.5, "mean_absolute_difference_in_changes_between_members_as_percent_of_their_mean_size": 26.9}, "B2GP-PLYP-D3(BJ) against ωB97M-V": {"on_each_member's_sign": {"agree": 3, "disagree": 0}, "on_each_pair's_order": {"agree": 3, "disagree": 0}, "mean_difference": -0.07, "mean_absolute_difference_as_percent_of_the_mean_size": 0.5, "mean_absolute_difference_in_changes_between_members_as_percent_of_their_mean_size": 20.9}, "CCSD(T) against ωB97M-V": {"on_each_member's_sign": {"agree": 3, "disagree": 0}, "on_each_pair's_order": {"agree": 3, "disagree": 0}, "mean_difference": 0.07, "mean_absolute_difference_as_percent_of_the_mean_size": 0.5, "mean_absolute_difference_in_changes_between_members_as_percent_of_their_mean_size": 16.4}}}, {"quantity": "the threshold at 0 K of dissociative attachment, with the electron on what remains, in eV", "methods_and_checks": ["A threshold is the least energy that an electron has to bring for the parts at rest, with no barrier or resonance calculated, and a negative one means that the step gives out energy. Single points in PySCF, in a triple-zeta basis with diffuse functions (quadruple zeta for CCSD(T)), on ωB97X-D3(BJ) structures, with a shared spin–orbit shift and, unless the value is vertical, zero-point energy. A member may never have been made. Each ion has the lowest form that any start reached. Other isomers weren't searched for, and may lie lower. Thresholds of attachment aren't checked against measurements."], "members": [{"member": "e⁻ + SiH2FCl → SiH2Cl⁻ + F (X = H)", "ωB97M-V": 4.68, "PBE0-D3(BJ)": 4.57, "r²SCAN-D4": 4.73, "B2GP-PLYP-D3(BJ)": 4.8, "CCSD(T)": 4.78}, {"member": "e⁻ + SiFClBr2 → SiClBr2⁻ + F (X = Br)", "ωB97M-V": 3.34, "PBE0-D3(BJ)": 3.25, "r²SCAN-D4": 3.45, "B2GP-PLYP-D3(BJ)": 3.4, "CCSD(T)": 3.46}, {"member": "e⁻ + SiFClI2 → SiClI2⁻ + F (X = I)", "ωB97M-V": 3.06, "PBE0-D3(BJ)": 2.97, "r²SCAN-D4": 3.16, "B2GP-PLYP-D3(BJ)": 3.12, "CCSD(T)": 3.16}], "agreement": {"margin": 0.05, "all methods": {"on_each_member's_sign": {"agree": 3, "disagree": 0}, "on_each_pair's_order": {"agree": 3, "disagree": 0}}, "PBE0-D3(BJ) against ωB97M-V": {"on_each_member's_sign": {"agree": 3, "disagree": 0}, "on_each_pair's_order": {"agree": 3, "disagree": 0}, "mean_difference": -0.0967, "mean_absolute_difference_as_percent_of_the_mean_size": 2.6, "mean_absolute_difference_in_changes_between_members_as_percent_of_their_mean_size": 1.2}, "r²SCAN-D4 against ωB97M-V": {"on_each_member's_sign": {"agree": 3, "disagree": 0}, "on_each_pair's_order": {"agree": 3, "disagree": 0}, "mean_difference": 0.0867, "mean_absolute_difference_as_percent_of_the_mean_size": 2.3, "mean_absolute_difference_in_changes_between_members_as_percent_of_their_mean_size": 3.7}, "B2GP-PLYP-D3(BJ) against ωB97M-V": {"on_each_member's_sign": {"agree": 3, "disagree": 0}, "on_each_pair's_order": {"agree": 3, "disagree": 0}, "mean_difference": 0.08, "mean_absolute_difference_as_percent_of_the_mean_size": 2.2, "mean_absolute_difference_in_changes_between_members_as_percent_of_their_mean_size": 3.7}, "CCSD(T) against ωB97M-V": {"on_each_member's_sign": {"agree": 3, "disagree": 0}, "on_each_pair's_order": {"agree": 3, "disagree": 0}, "mean_difference": 0.107, "mean_absolute_difference_as_percent_of_the_mean_size": 2.9, "mean_absolute_difference_in_changes_between_members_as_percent_of_their_mean_size": 1.2}}}]}